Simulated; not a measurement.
{"formula": "Ag7Au3Sb", "space_group": "P3m1", "property": "orbital make-up of the electronic states", "method": {"name": "r²SCAN, with Löwdin's projections of the states", "program": "our DFT code", "known_error": "In our tests on 61 crystals, our DFT code and VASP agreed within 0.05 eV on a centre and 1 point on a share nine times in ten, but another choice of orbitals often changes a share by 10 to 60% of itself, and typically moves a centre by 0.1 eV, or by 0.3 for an early metal's d and 0.7 for a metal's p."}, "notes": ["Our DFT code projects the states on free atoms' orbitals, made orthogonal by Löwdin's method, and our own script averages over energy, so counts and shares are approximate.", "A shell's centre is the mean energy of the middle 80% of its filled states, over all its element's atoms, and its marks are the means around their 10% and 90% points. Its count includes its share of the bonds, so a formally empty shell has one too.", "Energies are from the Fermi level, and states are counted down to −12 eV, or −17 for Sb 5s and Sb 5p. A shell may have gaps between its marks, so its centre is a mean and needn't be a level. Weight in a distant band can pull a mark far out, and the centre too.", "Densities of states are of both spins, and are converged to about 5%, except beside narrow peaks and in dips. Those at the Fermi level are averaged over about 0.1 eV, so beside a steep edge they take in its tail.", "These states are calculated without spin–orbit coupling, which would split Au 5d and Sb 5p."], "caution": "Some of these results are doubtful; see the notes after them.", "values": {"filled_shells": {"Ag 4d": {"electrons_per_atom": 9.9, "centre_eV": -4.82, "lower_mark_eV": -6.2, "upper_mark_eV": -3.4}, "Au 5d": {"electrons_per_atom": 9.8, "centre_eV": -4.34, "lower_mark_eV": -6.1, "upper_mark_eV": -2.8}, "Sb 5s": {"electrons_per_atom": 1.8, "centre_eV": -9.7, "lower_mark_eV": -11.3, "upper_mark_eV": -2.3}, "Sb 5p": {"electrons_per_atom": 3.7, "centre_eV": -4.1, "lower_mark_eV": -7.0, "upper_mark_eV": -0.7}}, "states_at_the_fermi_level_per_eV_per_atom": 0.29, "mean_states_per_eV_per_atom_in_ranges_from_the_fermi_level": {"−1.5 to 0 eV": 0.29, "−0.3 to 0 eV": 0.27, "0 to 0.3 eV": 0.28, "0 to 1.5 eV": 0.27}, "shares_at_the_fermi_level_percent": {"Sb 5p": 18, "Ag 4d": 10, "Au 5d": 8, "Sb 5s": 2, "the rest": 62}, "states_at_the_fermi_level_per_eV_per_atom_of_its_element": {"Ag 4d": 0.044, "Au 5d": 0.084, "Sb 5s": 0.073, "Sb 5p": 0.58}}, "structure": {"cell": {"a": 5.802, "c": 7.175}, "sites": [["Ag", "1a", 0, 0, 0], ["Ag", "3d", 0.5038, 0.4962, 0.007], ["Ag", "3d", 0.8323, 0.1677, 0.6661], ["Au", "3d", 0.1641, 0.8359, 0.3264], ["Sb", "1b", "1/3", "2/3", 0.6505]], "relaxed_in": "r²SCAN", "starting_structure": "a calculated one from the Alexandria database"}, "ground_state": {"method": "r²SCAN", "program": "our DFT code", "energy_above_hull_meV_per_atom": 117, "magnetic_order": "none"}, "notes_on_the_results": {"notes": ["Within 1.5 eV of the Fermi level the density of states, per eV and atom and averaged over about 0.1 eV, is highest (0.45) at −1.30 eV. It stays above half of that from −1.48 to −1.12 eV. Within 1.5 eV of the Fermi level it is lowest (0.14) at −1.00 eV.", "The rest of the states lies in shells that aren't named, such as most elements' outer s, or in no orbital, as between the atoms. At the Fermi level it is so large that the named shells are a poor description. Most metals' empty p shells aren't projected on, so their neighbours' counts and shares take in part of that weight."]}, "run_times": {"this_property": ["Our DFT code, r²SCAN single point with density of states (11 atoms, 245 k-points, 1,521-point k-mesh for the density of states): 75 s on 16 vCPUs (Intel Xeon)."]}}